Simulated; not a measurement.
{"formula": "InGaS3", "space_group": "Cmc2_1", "property": "point defect", "of": {"defect": "S on Ga's site"}, "method": {"name": "HSE06 supercell at one k-point, with the atoms held where r²SCAN+rVV10 left them after a search in PBEsol, and corrected for its size", "program": "VASP 6.6.1, with our DFT code for the band gap and the permittivities, and pydefect 0.10.1 for the correction", "known_error": "This sort of defect wasn't checked systematically, but donors' levels deeper than 0.1 eV were 0.3 eV from measured ones on average, and anion vacancies' 0.5 eV."}, "notes": ["Charges from +3 to −3 were calculated, in a supercell of 50 atoms whose images lie 9.7 Å apart. There, at one mean-value k-point, away from Γ, VASP relaxed 28 defect structures with PBEsol, and then, with r²SCAN+rVV10, the best at each charge that the defect held. A relaxation stops, often at its first step in the second functional, once it is predicted to gain under 4 meV more in the first or 8 meV in the second, and that gain is counted. One that runs out of steps may have up to 50 meV left. The size correction (after Kumagai and Oba) uses a static permittivity of 6.7 to 12.6 by axis.", "Only the nearest neighbours are listed, so longer bonds may be left out.", "The remaining notes are on the crystal's structure and ground state.", "The gap in r²SCAN+rVV10 is typically 20 to 30% too narrow, by our tests."], "caution": "Some of these results are doubtful; see the notes after them.", "values": {"host_band_gap_eV": 2.77, "stable_charges": [3, 1, 0, -1], "transition_levels": [{"charges": "+3/+1", "above_valence_band_eV": 0.61, "below_conduction_band_eV": 2.16}, {"charges": "+1/0", "above_valence_band_eV": 1.23, "below_conduction_band_eV": 1.54}, {"charges": "0/-1", "above_valence_band_eV": 1.39, "below_conduction_band_eV": 1.38}]}, "structure": {"cell": {"a": 3.763, "b": 19.235, "c": 6.157}, "sites": [["In", "4a", 0, 0.1667, 0], ["Ga", "4a", 0, 0.3856, 0.0555], ["S", "4a", 0, 0.0646, 0.7064], ["S", "4a", 0, 0.2797, 0.2402], ["S", "4a", 0, 0.3969, 0.6948]], "relaxed_in": "r²SCAN+rVV10", "starting_structure": "a calculated one from the Materials Project"}, "ground_state": {"method": "r²SCAN+rVV10", "program": "our DFT code", "energy_above_hull_meV_per_atom": 0, "magnetic_order": "none"}, "notes_on_the_results": {"notes": ["VASP then ran HSE06 on seven of the defect's structures and on the perfect cell, with the atoms held. Those are the states that were stable in r²SCAN or might become so, and the hybrid hasn't tested any other charge. The valence-band top is the perfect cell's highest level, moved by r²SCAN's step from its k-point to the true top, and the gap of 2.8 eV is HSE06's by our DFT code.", "As the Fermi level rises through the gap, the defect's charge goes from +3 to +1, then 0, then −1. (+3/+1) lies 0.61 eV above the valence-band top and 2.16 eV below the conduction-band bottom. It takes more than one electron at once (negative U), and there the charge +2 lies 0.29 eV higher. (+1/0) lies 1.23 eV above the valence-band top and 1.54 eV below the conduction-band bottom. (0/−1) lies 1.39 eV above the valence-band top and 1.38 eV below the conduction-band bottom.", "Counting from the valence-band top, the study from r²SCAN+rVV10's energies, in the same gap, has (+3/+1) at 0.50 eV; (+1/0) at 1.05 eV; (0/−1) at 1.45 eV.", "At a charge of +3, it has 3 S at 2.01 to 2.09 Å, where Ga had 4 S at 2.23 to 2.33 Å (of which 1 S is now 4.55 Å away), and lies 1.2 Å off the site, and one S atom has moved 1.2 Å away from the defect's site, and two S have formed a bond of 2.09 Å. At a charge of +1, it has 3 S at 2.05 to 2.15 Å, where Ga had 4 S at 2.23 to 2.33 Å (of which 1 S is now 3.04 Å away), and lies 0.4 Å off the site. At a charge of 0, with one unpaired electron and 82% of the atoms' spin on two S, it has 2 S at 2.05 to 2.07 Å, where Ga had 4 S at 2.23 to 2.33 Å (of which 2 S are now 2.92 to 3.02 Å away), and lies 0.6 Å off the site. At a charge of −1, it has 2 S at 2.07 Å, where Ga had 4 S at 2.23 to 2.33 Å (of which 2 S are now 3.00 to 3.39 Å away), and lies 0.9 Å off the site, and one S atom has moved 0.7 Å away from the defect's site.", "The charge 0 is stable by only 0.08 eV, which is within this method's error, so it may not be stable at all. HSE06 often makes so wide a gap too narrow, by a few tenths of an eV or, in the widest, by over 2 eV, so levels may lie further from one edge or both than is given, and one just inside the true gap may be missed."]}, "run_times": {"this_property": ["Our DFT code, r²SCAN single point, 2 runs (10 atoms): 9 s (40 k-points) and 22 s (200 k-points) on 4 vCPUs (AMD EPYC).", "Our DFT code, r²SCAN single point with band energies, 3 runs (10 atoms): from 12 s (40 k-points, bands at 14 k-points) to 25 s (40 k-points, bands at 63 k-points) on 4 vCPUs (AMD EPYC), summing to 50 s.", "Our DFT code, HSE06 single point with band energies (10 atoms, 48 k-points, bands at 4 k-points): 66 s on 16 vCPUs (AMD EPYC).", "Our DFT code, r²SCAN DFPT Γ-point phonons, permittivity and Born charges with their ground state (10 atoms, 60 k-points, further k-points of its own for the field's response): 38 s on 16 vCPUs (AMD EPYC).", "pydefect, finite-size charge corrections, 37 runs: 2 to 3 s each on 4 vCPUs, summing to 81 s.", "Its runs, timed or not, include those on the perfect crystal, and the semilocal search for the defect's structures."]}}